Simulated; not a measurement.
{"property": "binding energies and charge levels of a defect pair", "host": "zinc-blende AlAs", "formula": "AlAs", "space_group": "F-43m", "defect": "O on a site of As next to Te on a site of As", "symbol": "O_As–Te_As", "method": "The defects' values and the gaps are calculated by DFT, and not measured. The main ones are the hybrid HSE06's, with r²SCAN's beside them where those were obtained. The program is the DFT code, a plane-wave PAW code, at 420 eV, with one mean-value k-point in each supercell. In every functional the cell is held at r²SCAN's lattice, and the host's sites and the distances between them are r²SCAN's. At each charge r²SCAN relaxed many starts in the small cell (sites, bonds made or broken, spins and random moves), and the best of those in the main cell. HSE06 then relaxed the best few at the charges that might be stable, with further starts where a carrier might settle on one atom. In the main cell the lowest states' energies add r²SCAN's change from that k-point to a 2×2×2 mesh. Charged cells have Kumagai and Oba's correction (Phys. Rev. B 89, 195205), by our own code, with the static permittivity. Band edges are the perfect crystal's in the same functional, a hybrid's from a coarse mesh plus r²SCAN's change to a fine one, and they aren't shifted to the measured gap. As a check of the size, r²SCAN's lowest structures were relaxed again in the large cell. There is no spin–orbit coupling, dispersion term or vibrational energy. Each run's spin is collinear and fixed. Open shells with no net spin were tried only on dangling bonds in a covalent crystal, or where some moments had turned over by themselves. Holes on separate anions were mostly tried only with parallel spins, so their net spin is undecided.", "known_error": "Against 60 measured levels of pairs, most of them in Si and none a deep one in an oxide, this method's HSE06 missed by 0.09 eV on average and by at most 0.42, so close levels or spins may be in the wrong order, and 14 of the 60 came out metastable or at or beyond a band's edge. Against 18 measured binding energies HSE06 missed by 0.21 eV on average and by at most 0.74, nearly always binding too strongly. Other functionals' values weren't checked against measurements. Levels in wide-gap oxides and nitrides are probably less sure, since they move with the share of exact exchange. The large cell moved about 95% of r²SCAN's levels and bindings by 0.09 eV or less, though it tends to move a layered host's further. Searching 61 defects again, with three times the random moves, found a lower state in HSE06 for 5 of them, by 0.2 to 0.5 eV, and at 7 of 183 stable charges.", "definitions": "The two parts are nearest neighbours of their kinds of site, and an interstitial lies beside its partner or on an atom beside it. A binding energy is the separate parts' energy less the pair's, so it's positive where they attract. At a fixed charge the parts share it in the cheapest way that their counted states allow, which may leave a hole (h⁺) or an electron (e⁻) to the crystal. At a given Fermi level each has its own stable charge, and electrons come and go at that level. A neutral defect is the lowest of its neutral state and its charged ones with their carriers given to the crystal, at the band's edge or self-trapped. Each charge has the lowest sites, shape and spin that were found for it, so a level may join states on unlike sites. Levels are thermodynamic. Stable charges, structures and unlabelled values are HSE06's. A level at or just beyond an edge is of a localised state, and may lie inside the real gap, above all where HSE06's is too narrow. Another functional's values are for the same charges, from its own valence band, and may lie outside its own gap. They're left out where no such state was obtained in it, or its lowest isn't counted. A state isn't counted if a carrier has over 30% of its weight spread on the far half of the atoms, so shallow, hydrogen-like levels are missing, and such a donor or acceptor shows as charged across the gap. Nor is one in which the host breaks down at an extreme charge, by joining its anions with more holes than the parts bring or by further atoms leaving their sites, though most that have a milder charge's shape do count, as do most pairs with v_O at +2. Such states weren't searched in full. A state's energy is its cell's less the perfect cell's, with its electrons exchanged at the valence band's top and no reservoir for its atoms. Its nearest atoms are in Å from its middle. An atom's moment is the spin in its share of the cell, which can be a neighbour's dangling bond's. A small v is a vacancy.", "notes_with_values_in_HSE06_unless_they_name_another_method": ["Some of these results are doubtful; see the notes after them."], "band_gap_eV": {"HSE06": 2.09, "r2SCAN": 1.82}, "binding_energies": {"at_fixed_charge": [{"reaction": "O_As(+1) + Te_As(+1) → O_As–Te_As(+2)", "binding_eV": {"HSE06": -0.19, "r2SCAN": -0.18, "r2SCAN_in_the_large_cell": -0.19}}, {"reaction": "O_As(-1) + Te_As(+1) → O_As–Te_As(0)", "binding_eV": {"HSE06": 0.87, "r2SCAN": 0.88, "r2SCAN_in_the_large_cell": 0.86}}], "by_fermi_level_in_HSE06": [{"fermi_level": "the valence band's top", "reaction": "O_As(+1) + Te_As(+1) → O_As–Te_As(+2)", "binding_eV": {"HSE06": -0.19}}, {"fermi_level": "mid-gap", "reaction": "O_As(+1) + Te_As(+1) + 2 e⁻ → O_As–Te_As(0)", "binding_eV": {"HSE06": 0.11}}, {"fermi_level": "the conduction band's bottom", "reaction": "O_As(-1) + Te_As(+1) → O_As–Te_As(0)", "binding_eV": {"HSE06": 0.87}}], "between_neutral_defects_in_HSE06": {"binding_eV": {"HSE06": 1.53}, "with_their_carriers_in_the_crystal": ["Te_As(+1)"]}, "further_apart_in_r2SCAN": {"charge": 2, "about": "Some pairings beyond nearest neighbours, on the nearest pair's kinds of site, each relaxed once at its spin, with no search. A negative energy means that it's bound more strongly.", "pairings": [{"sites_apart_Å": 5.68, "energy_above_the_nearest_pair_eV": {"r2SCAN": -0.02}}]}}, "stable_charges_in_HSE06": [2, 0], "charge_transition_levels": [{"transition": "(+2/0)", "above_valence_band_eV": {"HSE06": 0.9, "r2SCAN": 0.69, "r2SCAN_in_the_large_cell": 0.68}, "below_conduction_band_in_HSE06_eV": 1.19}], "levels_of_metastable_charges_between": [{"transition": "(+2/+1)", "above_valence_band_eV": {"HSE06": 1.12, "r2SCAN": 0.85}, "below_conduction_band_in_HSE06_eV": 0.97}, {"transition": "(+1/0)", "above_valence_band_eV": {"HSE06": 0.68, "r2SCAN": 0.53}, "below_conduction_band_in_HSE06_eV": 1.42}], "parts_alone": {"O_As": {"stable_charges_in_HSE06": [1, 0, -1], "charge_transition_levels": [{"transition": "(+1/0)", "above_valence_band_eV": {"HSE06": 1.42, "r2SCAN": 1.16, "r2SCAN_in_the_large_cell": 1.15}, "below_conduction_band_in_HSE06_eV": 0.67}, {"transition": "(0/-1)", "above_valence_band_eV": {"HSE06": 1.43, "r2SCAN": 1.27, "r2SCAN_in_the_large_cell": 1.27}, "below_conduction_band_in_HSE06_eV": 0.66}]}, "Te_As": {"stable_charges_in_HSE06": [1], "charge_transition_levels": []}}, "states": [{"method": "HSE06, with r²SCAN's change to the finer mesh in its energy", "charge": 2, "stable_for_fermi_levels_eV": [0.0, 0.9], "net_spin_μB": 0, "structure": "One O lies 0.61 Å from a 4-fold site of As, with 3 Al at 1.88 to 1.94 Å. One Te lies on a 4-fold site of As, with 4 Al at 2.67 to 2.75 Å. Those two atoms are 3.95 Å apart.", "energy_eV": {"HSE06": 2162.645}, "of_which_Kumagai_Oba_correction_eV": 0.41, "nearest_atoms": ["O 0.17 1.55 -1.21", "Te -0.17 -1.55 1.21", "Al 1.21 0.24 -0.36", "Al 1.10 2.50 -2.63", "Al -1.24 2.48 -0.26", "Al -1.72 -0.12 2.85", "Al -1.71 -3.23 -0.22", "Al 1.35 -3.17 2.83", "Al -1.96 -0.60 -3.30"], "next_state_found": {"method": "HSE06, with r²SCAN's change to the finer mesh in its energy", "higher_by_eV": {"HSE06": 0.07}, "net_spin_μB": 0, "structure": "One O lies 0.54 Å from a 4-fold site of As, with 3 Al at 1.89 to 1.95 Å. One Te lies on a 4-fold site of As, with 4 Al at 2.68 to 2.70 Å. Those two atoms are 3.59 Å apart."}}, {"method": "HSE06, with r²SCAN's change to the finer mesh in its energy", "charge": 1, "stable_for_fermi_levels_eV": null, "net_spin_μB": 1, "structure": "One O lies 0.65 Å from a 4-fold site of As, with 3 Al at 1.90 Å. One Te lies on a 4-fold site of As, with 4 Al at 2.67 to 2.88 Å. Those two atoms are 3.49 Å apart. Its largest moments, in μB, are 0.33 on Al, 0.20 on Al and 0.10 on O.", "energy_eV": {"HSE06": 2163.768}, "of_which_Kumagai_Oba_correction_eV": 0.095}, {"method": "HSE06, with r²SCAN's change to the finer mesh in its energy", "charge": 0, "stable_for_fermi_levels_eV": [0.9, 2.09], "net_spin_μB": 0, "structure": "One Al lies between the sites, with 1 O at 1.93 Å, 2 As at 2.62 Å, 3 Al at 2.63 to 3.21 Å and 1 Te at 3.34 Å. One O lies 0.78 Å from a 4-fold site of As, with 3 Al at 1.86 to 1.93 Å. One Te lies on a 4-fold site of As, with 4 Al at 2.64 to 3.34 Å. A 4-fold site of Al is empty, 1.27 Å from the Al, 2.59 Å from the O and 2.30 Å from the Te.", "energy_eV": {"HSE06": 2164.443}, "of_which_Kumagai_Oba_correction_eV": 0, "nearest_atoms": ["Al 0.74 0.72 -0.72", "O -1.17 0.94 -0.94", "Te -0.46 -1.49 1.49", "Al -1.94 -0.02 -2.33", "Al -1.94 2.33 0.02", "As 2.18 1.26 1.41", "As 2.18 -1.41 -1.26", "Al 1.15 2.55 -2.55", "Al -2.04 -0.13 3.11", "Al -2.04 -3.11 0.13", "Al 0.94 -3.08 3.08", "As -3.42 -1.61 -1.21", "As -3.42 1.21 1.61"], "next_state_found": {"method": "HSE06, with r²SCAN's change to the finer mesh in its energy", "higher_by_eV": {"HSE06": 0.26}, "net_spin_μB": 0, "structure": "One Al lies between the sites, with 1 O at 1.91 Å, 2 As at 2.62 to 2.84 Å, 3 Al at 2.74 to 3.20 Å and 1 Te at 2.88 Å. One Te lies on a 4-fold site of As, with 4 Al at 2.65 to 2.88 Å. One O lies 0.91 Å from a 4-fold site of As, with 3 Al at 1.84 to 1.91 Å. A 4-fold site of Al is empty, 1.09 Å from the Al, 2.35 Å from the Te and 2.75 Å from the O."}}, {"method": "HSE06, with r²SCAN's change to the finer mesh in its energy", "charge": -1, "stable_for_fermi_levels_eV": null, "net_spin_μB": 1, "structure": "One Al lies between the sites, with 1 O at 1.92 Å, 2 As at 2.65 to 2.89 Å, 3 Al at 2.70 to 3.33 Å and 1 Te at 3.07 Å. One Te lies on a 4-fold site of As, with 4 Al at 2.64 to 3.07 Å. One O lies 0.97 Å from a 4-fold site of As, with 3 Al at 1.78 to 1.92 Å. A 4-fold site of Al is empty, 1.24 Å from the Al, 2.29 Å from the Te and 2.86 Å from the O. Its largest moments, in μB, are 0.25 on Al and 0.16 on Al.", "energy_eV": {"HSE06": 2167.081}, "of_which_Kumagai_Oba_correction_eV": 0.125}], "search": {"charges_tried": [-2, -1, 0, 1, 2, 3, 4], "r2SCAN_relaxations_in_the_small_cell": 395, "r2SCAN_relaxations_in_the_main_cell": 41, "HSE06_relaxations": 17}, "host_crystal": {"lattice": "relaxed in r²SCAN", "primitive_cell_Å": ["2.8390 -2.8390 0.0000", "-2.8390 0.0000 -2.8389", "2.8390 2.8390 0.0000"], "atoms_Å": ["Al 0.0000 0.0000 0.0000", "As 1.4195 -1.4195 -1.4195"], "static_permittivity_in_r2SCAN_xx_yy_zz": [10.2, 10.2, 10.2], "supercells": {"small": {"atoms": 64, "nearest_image_Å": 11.4}, "main": {"atoms": 216, "nearest_image_Å": 17.0, "matrix": [[-3, -6, -3], [-3, 0, 3], [-3, 0, -3]], "k_point": [0.23, -0.23, -0.25]}, "large": {"atoms": 512, "nearest_image_Å": 22.7}}}, "notes_on_the_results": {"notes_with_values_in_HSE06_unless_they_name_another_method": ["O_As–Te_As(0) has more of the host's atoms off their sites than at +2, so its further carriers may be held by the rearranged host as much as by the defect."]}, "run_times": ["search of many r²SCAN relaxations, four at a time, in the small cell, 11 runs (64 atoms): 873 to 1,786 s each on 16 vCPUs (AMD EPYC).", "r²SCAN relaxation, in the main cell, 43 runs: 5 to 13 s each on one H100.", "HSE06 band edges, in the primitive cell (2 atoms): 7 s on 32 vCPUs (AMD EPYC).", "r²SCAN band edges, in the primitive cell, 2 runs (2 atoms): 5 to 24 s each on 32 vCPUs (AMD EPYC).", "HSE06 relaxation, in the main cell, 18 runs: 11 to 40 s each on one H100.", "r²SCAN single point, in the main cell on 2×2×2 k-points, 27 runs: 8 to 14 s each on one H100.", "r²SCAN single point, in the main cell, 10 runs: 4 to 6 s each on one H100.", "r²SCAN relaxation, in the large cell, 3 runs: 11 to 17 s each on one H100."]}